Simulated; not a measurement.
{"formula": "CdZn3Te4", "space_group": "P-43m", "property": "point defect", "of": {"defect": "interstitial Te"}, "method": {"name": "HSE06 supercell at one k-point, with the atoms held where r²SCAN+rVV10 left them after a search in PBEsol, and corrected for its size", "program": "VASP 6.6.1, with our DFT code for the band gap and the permittivities, and pydefect 0.10.1 for the correction", "known_error": "This sort of defect wasn't checked systematically, but donors' levels deeper than 0.1 eV were 0.3 eV from measured ones on average, and anion vacancies' 0.5 eV."}, "notes": ["Charges from +2 to −2 were calculated, in a supercell of 48 atoms whose images lie 10.7 Å apart. There, at one mean-value k-point, away from Γ, VASP relaxed 17 defect structures with PBEsol, and then, with r²SCAN+rVV10, the best at each charge that the defect held. A relaxation stops, often at its first step in the second functional, once it is predicted to gain under 4 meV more in the first or 8 meV in the second, and that gain is counted. One that runs out of steps may have up to 50 meV left. The size correction (after Kumagai and Oba) uses a static permittivity of 10.5.", "Each charge's spin was chosen in PBEsol, at a k-point that splits degenerate levels, so a higher one may be the true one. Only its likeliest places were calculated, so a lower one may have been missed. Only the nearest neighbours are listed, so longer bonds may be left out.", "The remaining notes are on the crystal's structure and ground state.", "The gap in r²SCAN+rVV10 is typically 20 to 30% too narrow, by our tests.", "With spin–orbit coupling a gap in r²SCAN+rVV10 is usually too narrow, so it needn't be nearer the real one than the gap without."], "caution": "Some of these results are doubtful; see the notes after them.", "values": {"host_band_gap_eV": 2.04, "stable_charges": [2, 1, 0], "transition_levels": [{"charges": "+2/+1", "above_valence_band_eV": 0.36, "below_conduction_band_eV": 1.68}, {"charges": "+1/0", "above_valence_band_eV": 0.42, "below_conduction_band_eV": 1.62}]}, "structure": {"cell": {"a": 6.192}, "sites": [["Cd", "1a", 0, 0, 0], ["Zn", "3c", 0, 0.5, 0.5], ["Te", "4e", 0.2598, 0.2598, 0.2598]], "relaxed_in": "r²SCAN+rVV10", "starting_structure": "an ordered model of a disordered alloy, made by putting other elements into a structure from the Materials Project or the Crystallography Open Database and relaxing it with the learned potential PET-OMat"}, "ground_state": {"method": "r²SCAN+rVV10", "program": "our DFT code", "energy_above_hull_meV_per_atom": 11, "magnetic_order": "none"}, "notes_on_the_results": {"notes": ["VASP then ran HSE06 on six of the defect's structures and on the perfect cell, with the atoms held. Those are the states that were stable in r²SCAN or might become so, and the hybrid hasn't tested any other charge. The valence-band top is the perfect cell's highest level, moved by r²SCAN's step from its k-point to the true top, and the gap of 2.0 eV is HSE06's by our DFT code. These values leave out spin–orbit coupling, which narrows the ground state's gap by 0.27 eV.", "As the Fermi level rises through the gap, the defect's charge goes from +2 to +1, then 0. (+2/+1) lies 0.36 eV above the valence-band top and 1.68 eV below the conduction-band bottom. (+1/0) lies 0.42 eV above the valence-band top and 1.62 eV below the conduction-band bottom. No negative state was found to be stable in the gap (though the crossing (0/−1) lies only 0.32 eV inside the conduction band).", "Counting from the valence-band top, the study from r²SCAN+rVV10's energies, in the same gap, has (+2/+1) at 0.27 eV; (+1/0) at 0.41 eV.", "At a charge of 0, it has 2 Zn at 2.53 to 2.98 Å, 1 Te at 2.75 Å and 1 Cd at 2.99 Å, and one Te atom has moved 1.4 Å away from it. At a charge of +1, with one unpaired electron and 82% of the atoms' spin on three Te, it has 1 Zn at 2.52 Å and 2 Te at 2.83 Å, and one Zn atom has moved 1.0 Å away from it. At a charge of +2, it has 1 Zn at 2.57 Å and 2 Te at 2.77 Å, and one Zn atom has moved 1.4 Å away from it.", "The charge +1 is stable by only 0.03 eV, which is within this method's error, so it may not be stable at all."]}, "run_times": {"this_property": ["Our DFT code, r²SCAN single point, 2 runs (8 atoms): 6 s (54 k-points) and 10 s (256 k-points) on 4 vCPUs (AMD EPYC).", "Our DFT code, r²SCAN single point with band energies, 3 runs (8 atoms): from 6 s (5×5×5 k-mesh, bands at 4 k-points) to 10 s (54 k-points, bands at 19 k-points) on 4 vCPUs (AMD EPYC), summing to 25 s.", "Our DFT code, HSE06 single point with band energies (8 atoms, 54 k-points, bands at 1 k-point): 18 s on 16 vCPUs (AMD EPYC).", "Our DFT code, r²SCAN DFPT Γ-point phonons, permittivity and Born charges with their ground state (8 atoms, 54 k-points, 6×6×6 k-mesh for the density and further k-points of its own for the field's response): 75 s on 4 vCPUs (AMD EPYC).", "pydefect, finite-size charge corrections, 29 runs: 1 to 3 s each on 4 vCPUs, summing to 63 s.", "Its runs, timed or not, include those on the perfect crystal, and the semilocal search for the defect's structures."]}}